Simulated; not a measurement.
{"formula": "LiLa3B2O8", "space_group": "P-3m1", "property": "band gap", "method": {"name": "HSE06, without phonons or spin–orbit coupling, but for the values that name the coupling", "program": "dft", "known_error": "In our tests on crystals other than halides to which it gave 4 to 6 eV, HSE06 missed 14 measured band gaps by 0.4 eV on average, nearly always too narrow, and 28 edges of absorption by as much, either way."}, "structure": {"cell": {"a": 5.194, "c": 6.61}, "sites": [["Li", "1a", 0, 0, 0], ["La", "1b", 0, 0, 0.5], ["La", "2d", "1/3", "2/3", 0.1574], ["B", "2d", "1/3", "2/3", 0.7172], ["O", "2d", "1/3", "2/3", 0.4984], ["O", "6i", 0.1794, 0.8206, 0.8027]], "relaxed_in": "r²SCAN", "starting_structure": "a calculated one from the Alexandria database"}, "values": {"band_gap_eV": 5.66, "gap_type": "indirect", "valence_top_at": "K", "conduction_bottom_at": "Γ", "least_direct_gap_eV": 5.74, "least_direct_gap_at": "Γ", "band_gap_with_spin_orbit_eV": 5.65}, "ground_state": {"method": "r²SCAN", "program": "dft", "energy_above_hull_meV_per_atom": 12, "band_gap_eV": 4.72, "magnetic_order": "none"}, "notes_on_the_results": {"notes": ["The gap with spin–orbit coupling is HSE06's, less the 0.01 eV that the coupling takes from the gap in r²SCAN on this structure."]}, "run_times": {"this_property": ["HSE06 single point with band energies (14 atoms, 36 k-points, bands at 4 k-points): 15 s on 16 vCPUs (Intel Xeon).", "r²SCAN+SOC single point with band energies (14 atoms, 72 k-points, with a search for the band edges over many further k-points): 6 s on 16 vCPUs (Intel Xeon).", "Together these used 5.6 vCPU-minutes.", "Of these, the runs added for a study of the band edges with spin–orbit coupling (methods run: r²SCAN+SOC) used 96 vCPU-seconds.", "A calculation may also rest on runs that weren't added for it."]}}